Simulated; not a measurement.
{"material": "Fd-3m YPt₂(111) on P6₃/mmc La(0001)", "family": "joints between two conductors", "design": {"substrate": "La", "film": "YPt2", "fit": 1}, "method": "One abrupt interface between two stoichiometric slabs in vacuum, at 0 K, with the film strained to the substrate. Indices are on the axes of each space group's standard setting. Each crystal was relaxed beforehand in r²SCAN+rVV10 in VASP. The learned potential PET-MAD ranked its faces and endings, and with D3 chose the arrangement, and but for magnetic metals and some other magnets set the film's thinning and inner displacements and each slab's far face, which DFT holds as they are. r²SCAN+rVV10 in our DFT code (PAW, 480 eV, dipole correction) relaxed up to 6 Å on each side of the interface, and the same atoms of each slab alone, for up to three pairs of endings. The values are those of the pair with the highest work of separation less the cost of its two cuts, which is the potential's less what the bare slabs gain in DFT.", "check_against_measurements": {"summary": "The works were compared with published values for 30 pairs. The 6 pairs of solid elements, whose values rest on estimated surface energies, were 0.27 J/m² off (root mean square), but the 24 of a metal on a carbide, nitride or boride, mostly measured as liquid drops and then raised by 28% (the median by which the solid metals' calculated surface energies exceed their liquids' measured surface tensions), were 1.3 J/m² too high on average, and their differences hardly beat predicting none (1.15 against 1.26 J/m²). The work functions of 41 faces, nearly all of elements, were 0.31 eV off, and 0.11 eV too low on average. Works between other compounds, and the distance, are unchecked. About a fifth of the library was added after this comparison: most of its magnets, ordered alloys and semimetals, every crystal of over 24 atoms, and those with Pr, Nd or a noble gas.", "properties": {"work of separation": {"bar": "missed, with an error in a change of 1.18 J/m², against a bar of 0.45 and 1.44 for predicting no change", "least_change_taken_as_resolved": "1.45 J/m²"}, "contact potential": {"bar": "missed, with an error in a change of 0.41 eV, against a bar of 0.30 and 0.82 for predicting no change", "least_change_taken_as_resolved": "0.45 eV"}}}, "warnings": ["Nothing tests how far the two crystals would react in time, or whether this interface could be grown. Other faces, endings or oxygen contents can give very different values."], "caution": "Some of these results are doubtful; see the notes after them.", "substrate": {"formula": "La", "space_group": "P6_3/mmc", "lattice_lengths_A": [3.75, 3.75, 11.956], "face": "(0001)", "cells_in_the_ending": 1, "outer_planes_before_relaxing": "La, La at 3.0 Å", "bare_work_function_eV": 3.38}, "film": {"formula": "YPt2", "space_group": "Fd-3m", "lattice_lengths_A": [7.633, 7.633, 7.633], "face": "(111)", "cells_in_the_ending": 1, "outer_planes_before_relaxing": "Pt₃, Y at 1.7 Å, Pt at 2.2 Å, Y at 2.8 Å", "on_the_relaxed_bare_face": "each element's outermost atom lies at a depth of 0.0 Å for Pt and 1.1 Å for Y", "note": "The lattice lengths are the unstrained crystal's, and the bare levels the strained film's.", "bare_work_function_eV": 4.91}, "fit": "4 cells of YPt₂(111) on 9 of La(0001), with [01-1] along [11-20], in 109.6 Å² and 108 atoms; the film is strained by +4.2% and +4.2% in the plane and −2.6% along its normal", "values": {"work_of_separation_J_per_m2": 3.3, "shortest_distance_across_A": 2.75, "contact_potential_eV": 1.52}, "standard_errors": {}, "definitions": {"work_of_separation_J_per_m2": "The energy to part the interface into two relaxed slabs, with the film still strained.", "shortest_distance_across_A": "The shortest distance between an atom of the substrate and one of the film.", "contact_potential_eV": "The film's work function less the substrate's, on the bare faces that join."}, "search": ["the learned potential PET-MAD, with D3's dispersion, relaxed 48 placings of 3 pairs of endings, and has a work of separation of 3.26 J/m² for this one", "La ends, before relaxing and in one cell of its face, in La, La at 3.0 Å", "YPt₂ ends, before relaxing and in one cell of its face, in Pt₃, Y at 1.7 Å, Pt at 2.2 Å, Y at 2.8 Å"], "other_endings": ["in the same DFT with YPt₂ ending in Y, Pt at 0.6 Å, Y at 1.1 Å, Pt₃ at 2.8 Å, which ranks 0.81 J/m² behind: contact potential +0.30 eV and work of separation 2.44 J/m², with a bare work function of 3.68 eV for YPt₂ and Pt–La nearest across (its joined cell's furthest atom, of Pt, moved 1.09 Å; less sure, for a rearranged bare slab)", "in the same DFT with YPt₂ ending in Y, Pt₃ at 1.7 Å, which ranks 1.10 J/m² behind: contact potential −0.67 eV and work of separation 2.35 J/m², with a bare work function of 2.71 eV for YPt₂ and Pt–La nearest across (its joined cell's furthest atom, of La, moved 2.77 Å; less sure, for a rearranged joined cell, a rearranged bare slab and a slab that may have changed form)"], "bonding": "shortest distance across 2.75 Å (Pt–La, the film's atom first); contacts within 1.17 times their covalent radii and 0.7 Å of both atoms' shortest: Pt–La 27.4 per nm² at 2.75–3.44 Å, Y–La 0.9 per nm² at 3.43 Å", "structure": {"cell_A": [[11.251, 0.0, 0.0], [-5.625, 9.743, 0.0], [0.0, 0.0, 35.84]], "symbols": "La La La La La La La La La La La La La La La La La La La La La La La La La La La La La La La La La La La La Y Pt Y Pt Pt Pt Y Pt Y Pt Pt Pt Y Pt Y Pt Pt Pt Y Pt Y Pt Pt Pt Y Pt Y Pt Pt Pt Y Pt Y Pt Pt Pt Y Pt Y Pt Pt Pt Y Pt Y Pt Pt Pt Y Pt Y Pt Pt Pt Y Pt Y Pt Pt Pt Y Pt Y Pt Pt Pt Y Pt Y Pt Pt Pt", "substrate_atoms": 36, "positions_from_the_learned_potential_A": [[0.0, 2.16, 6.95], [-5.61, 9.73, 9.72], [0.13, 2.27, 12.76], [8.56, 0.46, 15.63], [-1.87, 5.41, 6.95], [-1.86, 3.24, 9.72], [-1.57, 5.22, 12.75], [6.68, 3.71, 15.66], [-3.75, 8.65, 6.95], [-3.74, 6.48, 9.72], [-3.52, 8.62, 12.79], [4.87, 7.0, 15.47], [3.75, 2.16, 6.95], [-1.86, 9.73, 9.72], [3.98, 2.13, 12.64], [1.1, 0.47, 15.47], [1.88, 5.41, 6.95], [1.89, 3.24, 9.72], [2.16, 5.4, 12.52], [-0.72, 3.76, 16.35], [0.0, 8.65, 6.95], [0.01, 6.48, 9.72], [0.26, 8.59, 12.68], [-2.68, 7.0, 15.47], [7.5, 2.16, 6.95], [1.89, 9.73, 9.72], [7.77, 2.14, 12.46], [4.8, 0.46, 15.18], [5.63, 5.41, 6.95], [5.64, 3.24, 9.72], [5.91, 5.37, 12.7], [3.02, 3.7, 15.64], [3.75, 8.65, 6.95], [3.76, 6.48, 9.72], [4.01, 8.64, 12.75], [1.08, 7.03, 15.59], [4.93, 3.73, 28.89], [7.75, 5.33, 28.67], [7.74, 2.1, 27.89], [-3.51, 6.95, 26.44], [-2.12, 4.52, 26.44], [6.33, 4.54, 26.44], [7.73, 2.1, 24.67], [4.92, 3.72, 24.3], [7.73, 5.34, 23.81], [7.81, 0.47, 22.2], [6.25, 2.84, 22.17], [9.05, 2.99, 22.14], [7.67, 5.53, 20.55], [7.55, 1.97, 20.05], [4.96, 3.73, 19.2], [7.88, 3.8, 18.14], [9.28, 1.43, 18.1], [6.42, 1.35, 17.68], [-3.51, 8.6, 28.89], [4.93, 0.46, 28.67], [-0.7, 6.97, 27.89], [4.93, 2.08, 26.44], [0.69, 9.4, 26.44], [-2.1, 9.41, 26.44], [-0.71, 6.97, 24.67], [-3.51, 8.59, 24.3], [4.92, 0.47, 23.81], [-0.64, 5.38, 22.13], [-2.09, 7.79, 22.22], [0.75, 7.82, 22.14], [4.94, 0.48, 20.45], [-0.77, 7.23, 20.03], [-3.41, 8.67, 18.97], [-0.58, 8.63, 17.69], [0.68, 6.08, 18.12], [-2.05, 6.11, 17.99], [-0.7, 3.73, 28.89], [2.12, 5.33, 28.67], [2.12, 2.1, 27.89], [2.12, 6.95, 26.44], [3.5, 4.52, 26.44], [0.71, 4.54, 26.44], [2.11, 2.1, 24.67], [-0.7, 3.72, 24.3], [2.11, 5.34, 23.81], [2.19, 0.47, 22.23], [0.67, 2.82, 22.12], [3.46, 3.02, 22.17], [2.24, 5.46, 20.59], [2.31, 1.91, 20.05], [-0.7, 3.74, 19.72], [2.0, 3.78, 18.18], [3.6, 1.44, 17.69], [0.68, 1.4, 18.02], [2.11, 8.6, 28.89], [10.56, 0.46, 28.67], [4.93, 6.97, 27.89], [-0.7, 2.08, 26.44], [-4.93, 9.4, 26.44], [3.52, 9.41, 26.44], [4.92, 6.97, 24.67], [2.11, 8.59, 24.3], [10.55, 0.47, 23.81], [5.0, 5.35, 22.14], [3.54, 7.79, 22.15], [6.37, 7.82, 22.13], [10.65, 0.34, 20.56], [4.96, 6.98, 19.98], [2.13, 8.66, 19.16], [4.92, 8.7, 17.85], [6.39, 6.14, 17.82], [3.45, 6.14, 17.87]], "relaxed_positions_A": [[0.0, 2.16, 6.95], [-5.61, 9.73, 9.72], [0.12, 2.26, 12.89], [9.46, 1.02, 15.74], [-1.87, 5.41, 6.95], [-1.86, 3.24, 9.72], [-1.66, 5.41, 12.92], [7.61, 4.33, 15.78], [-3.75, 8.65, 6.95], [-3.74, 6.48, 9.72], [-3.58, 8.71, 12.78], [5.77, 7.56, 15.69], [3.75, 2.16, 6.95], [-1.86, 9.73, 9.72], [3.89, 2.2, 12.69], [2.02, 1.04, 15.76], [1.88, 5.41, 6.95], [1.89, 3.24, 9.72], [2.0, 5.39, 12.81], [0.11, 4.3, 16.46], [0.0, 8.65, 6.95], [0.01, 6.48, 9.72], [0.18, 8.66, 12.72], [-1.74, 7.63, 15.78], [7.5, 2.16, 6.95], [1.89, 9.73, 9.72], [7.66, 2.24, 12.67], [5.74, 1.01, 15.37], [5.63, 5.41, 6.95], [5.64, 3.24, 9.72], [5.76, 5.44, 12.82], [4.02, 4.26, 15.83], [3.75, 8.65, 6.95], [3.76, 6.48, 9.72], [3.86, 8.73, 12.82], [2.06, 7.58, 15.74], [5.7, 4.26, 29.09], [8.52, 5.87, 28.88], [8.51, 2.63, 28.09], [-2.74, 7.48, 26.64], [-1.35, 5.06, 26.64], [7.11, 5.07, 26.65], [8.5, 2.63, 24.88], [5.7, 4.25, 24.5], [8.51, 5.88, 24.01], [8.45, 1.02, 22.43], [7.12, 3.53, 22.37], [9.91, 3.41, 22.3], [8.33, 6.0, 20.79], [8.25, 2.44, 20.24], [5.69, 4.22, 19.36], [8.63, 4.29, 18.35], [9.98, 1.94, 18.28], [7.08, 1.93, 17.86], [-2.74, 9.13, 29.09], [5.7, 0.99, 28.88], [0.07, 7.51, 28.09], [5.7, 2.61, 26.64], [1.46, 9.93, 26.64], [-1.33, 9.94, 26.65], [0.07, 7.51, 24.88], [-2.74, 9.13, 24.5], [5.69, 1.01, 24.01], [0.07, 5.9, 22.31], [-1.41, 8.28, 22.35], [1.43, 8.36, 22.43], [5.69, 1.0, 20.64], [0.11, 7.78, 20.24], [-2.71, 9.17, 19.32], [0.06, 9.13, 17.89], [1.42, 6.61, 18.24], [-1.3, 6.6, 18.3], [0.07, 4.26, 29.09], [2.89, 5.87, 28.88], [2.89, 2.63, 28.09], [2.89, 7.48, 26.64], [4.27, 5.06, 26.64], [1.48, 5.07, 26.65], [2.88, 2.63, 24.88], [0.07, 4.25, 24.5], [2.88, 5.88, 24.01], [2.87, 0.99, 22.39], [1.51, 3.44, 22.31], [4.31, 3.42, 22.41], [2.99, 6.01, 20.77], [3.13, 2.51, 20.24], [0.07, 4.27, 19.89], [2.74, 4.28, 18.29], [4.23, 1.81, 17.88], [1.39, 1.92, 18.31], [2.88, 9.13, 29.09], [11.33, 0.99, 28.88], [5.7, 7.51, 28.09], [0.08, 2.61, 26.64], [-4.16, 9.93, 26.64], [4.29, 9.94, 26.65], [5.69, 7.51, 24.88], [2.88, 9.13, 24.5], [11.32, 1.01, 24.01], [5.63, 5.88, 22.36], [4.22, 8.35, 22.31], [7.06, 8.35, 22.37], [11.27, 0.85, 20.79], [5.68, 7.5, 20.19], [2.82, 9.19, 19.26], [5.67, 9.22, 18.1], [7.17, 6.67, 18.09], [4.22, 6.66, 18.07]], "largest_force_eV_per_A": 0.069}, "notes_on_the_results": {"warnings": ["The joined cell has rearranged, moving an atom of La in La by 2.2 Å, and another search could end elsewhere.", "Alone, the slab of La has rearranged, moving an atom of La by 2.1 Å, much as in the joined cell. Its bare levels are that slab's, and the work is measured against it."]}, "run_times": ["structure search with the learned potential PET-MAD and D3 (108 atoms): 324 s on 16 vCPUs (AMD EPYC).", "r²SCAN+rVV10 relaxation of a slab in our DFT code, 6 runs (72 to 108 atoms): 56 to 1,867 s each on 16 vCPUs (AMD EPYC).", "r²SCAN+rVV10 single point of a slab in our DFT code, 5 runs (72 to 108 atoms): 103 to 457 s each on 16 vCPUs (AMD EPYC, Intel Xeon).", "r²SCAN+rVV10 relaxation of a slab in our DFT code (36 atoms): 620 s on 16 vCPUs (Intel Xeon).", "r²SCAN+rVV10 single point of a slab in our DFT code, 2 runs (36 to 108 atoms): 131 to 1,780 s each on 16 vCPUs (AMD EPYC).", "r²SCAN+rVV10 relaxation of a slab in our DFT code (108 atoms): 2,009 s on 16 vCPUs (AMD EPYC)."]}